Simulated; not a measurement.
{"formula": "RbHgClF2", "space_group": "P4/mmm", "property": "electric field gradients and quadrupole couplings", "method": {"name": "r²SCAN", "program": "dft", "known_error": "These runs use's own PAW data, which differ from the ground state's."}, "notes": ["The gradients are for atoms at rest. Vzz is the tensor's principal value of largest size. A coupling is the size of eQVzz/h, for the isotope's tabulated quadrupole moment Q (Stone, IAEA, INDC(NDS)-0833, 2021).", "Spin–orbit coupling is left out, which can move the gradients at and beside Hg. In our tests it moved some heavy elements' by next to nothing, and Bi's in Bi₂Se₃ by over half.", "We haven't compared a gradient at Hg with measurement, so the known error doesn't cover it."], "structure": {"cell": {"a": 4.612, "c": 5.192}, "sites": [["Rb", "1a", 0, 0, 0], ["Hg", "1d", 0.5, 0.5, 0.5], ["Cl", "1c", 0.5, 0.5, 0], ["F", "2e", 0, 0.5, 0.5]], "relaxed_in": "r²SCAN", "starting_structure": "a calculated one from the Alexandria database"}, "values": {"sites": {"Rb": {"Vzz_1e21_V_per_m2": 2.29, "asymmetry": 0.0, "isotope": "87Rb", "quadrupole_coupling_size_MHz": 7.38, "highest_NQR_line_MHz": 3.69}, "Hg": {"Vzz_1e21_V_per_m2": 3.84, "asymmetry": 0.0, "Vzz_axis": "along c", "isotope": "201Hg", "quadrupole_coupling_size_MHz": 35.9, "highest_NQR_line_MHz": 18.0}, "Cl": {"Vzz_1e21_V_per_m2": 15.1, "asymmetry": 0.0, "isotope": "35Cl", "quadrupole_coupling_size_MHz": 29.9, "highest_NQR_line_MHz": 15.0}, "F": {"Vzz_1e21_V_per_m2": 12.3, "asymmetry": 0.04}}}, "ground_state": {"method": "r²SCAN", "program": "dft", "energy_above_hull_meV_per_atom": 61, "magnetic_order": "none"}, "notes_on_the_results": {"notes": ["The remaining notes are on the crystal's structure and ground state.", "At its size, the gap in r²SCAN is typically 20 to 40% too narrow, by our tests, and can be under half the real one."]}, "run_times": {"this_property": ["r²SCAN single point with electric field gradients (5 atoms, 320 k-points): 22 s on 4 vCPUs (Intel Xeon)."]}}